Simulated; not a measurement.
{"formula": "CeRu4Sb12", "space_group": "Im-3", "property": "orbital make-up of the electronic states", "method": {"name": "r²SCAN, with Löwdin's projections of the states", "program": "our DFT code", "known_error": "In our tests on 61 crystals, our DFT code and VASP agreed within 0.05 eV on a centre and 1 point on a share nine times in ten, but another choice of orbitals often changes a share by 10 to 60% of itself, and typically moves a centre by 0.1 eV, or by 0.3 for an early metal's d and 0.7 for a metal's p."}, "notes": ["Our DFT code projects the states on free atoms' orbitals, made orthogonal by Löwdin's method, and our own script averages over energy, so counts and shares are approximate.", "A shell's centre is the mean energy of the middle 80% of its filled states, over all its element's atoms, and its marks are the means around their 10% and 90% points. Its count includes its share of the bonds, so a formally empty shell has one too.", "Energies are from the Fermi level, and states are counted down to −12 eV, or −17 for Ce 5d, Sb 5s and Sb 5p. A shell may have gaps between its marks, so its centre is a mean and needn't be a level. Weight in a distant band can pull a mark far out, and the centre too.", "Densities of states are of both spins, and are converged to about 5%, except beside narrow peaks and in dips. Those at the Fermi level are averaged over about 0.1 eV, so beside a steep edge they take in its tail.", "The rest of the states lies in shells that aren't named, such as most elements' outer s, or in no orbital, as between the atoms. Most metals' empty p shells aren't projected on, so their neighbours' counts and shares take in part of that weight.", "The d shell of Ce is wide enough to take in part of the neighbours' states, so its weight in the filled states and at the Fermi level can be too high.", "These states are calculated without spin–orbit coupling, which would split Ce 4f and Sb 5p.", "The remaining notes are on the crystal's structure and ground state.", "r²SCAN leaves the 4f electron of trivalent Ce at the Fermi level, which can make an insulator a metal. A partly filled 4f shell has several states in r²SCAN, and a calculation can end in one that is up to 0.1 eV per atom above the lowest.", "r²SCAN can give a metal moments that are too large, or that the real one lacks, and can choose the wrong order."], "structure": {"cell": {"a": 9.327}, "sites": [["Ce", "2a", 0, 0, 0], ["Ru", "8c", 0.25, 0.25, 0.25], ["Sb", "24g", 0, 0.1579, 0.3409]], "relaxed_in": "r²SCAN", "starting_structure": "a calculated one from the Materials Project"}, "values": {"filled_shells": {"Ce 5d": {"electrons_per_atom": 2.0, "centre_eV": -2.86, "lower_mark_eV": null, "upper_mark_eV": -0.6}, "Ce 4f": {"electrons_per_atom": 1.3, "centre_eV": -0.55, "lower_mark_eV": -1.4, "upper_mark_eV": -0.2}, "Ru 4d": {"electrons_per_atom": 7.6, "centre_eV": -1.94, "lower_mark_eV": -4.5, "upper_mark_eV": -0.5}, "Sb 5s": {"electrons_per_atom": 1.6, "centre_eV": -9.13, "lower_mark_eV": -11.2, "upper_mark_eV": -5.0}, "Sb 5p": {"electrons_per_atom": 3.2, "centre_eV": -2.85, "lower_mark_eV": -6.5, "upper_mark_eV": -0.6}}, "states_at_the_fermi_level_per_eV_per_atom": 0.31, "mean_states_per_eV_per_atom_in_ranges_from_the_fermi_level": {"−1.5 to 0 eV": 1.04, "−0.3 to 0 eV": 0.51, "0 to 0.3 eV": 0.18, "0 to 1.5 eV": 0.61}, "shares_at_the_fermi_level_percent": {"Sb 5p": 55, "Ru 4d": 22, "Ce 4f": 15, "Ce 5d": 2, "Sb 5s": 2, "the rest": 4}, "states_at_the_fermi_level_per_eV_per_atom_of_its_element": {"Ce 5d": 0.095, "Ce 4f": 0.8, "Ru 4d": 0.29, "Sb 5s": 0.007, "Sb 5p": 0.24}}, "ground_state": {"method": "r²SCAN", "program": "our DFT code", "energy_above_hull_meV_per_atom": 0, "magnetic_order": "antiferromagnetic"}, "notes_on_the_results": {"notes": ["Part of Ce 5d lies far down, among the s bands, which pull its lower mark down to −8.8 eV, so that isn't given as a value.", "Within 1.5 eV of the Fermi level the density of states, per eV and atom and averaged over about 0.1 eV, is highest (1.66) at +1.15 eV. Unaveraged, it is under 0.002, as in a gap or a very light band, from about +0.71 to +1.01 eV."]}, "run_times": {"this_property": ["Our DFT code, r²SCAN single point with density of states (34 atoms, 4×4×4 k-mesh, 7×7×7 k-mesh for the density of states, spin-polarised): 8.7 min on 16 vCPUs (AMD EPYC)."]}}